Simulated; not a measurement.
{"formula": "BaWO4", "space_group": "I4_1/a", "property": "point defect", "of": {"defect": "Sm on Ba's site"}, "method": {"name": "HSE06 supercell at one k-point, with the atoms held where r²SCAN left them after a search in PBEsol, and corrected for its size, with the 4f electrons of Sm held in the core, as many as Sm³⁺ has", "program": "VASP 6.6.1, with our DFT code for the band gap and the permittivities, and pydefect 0.10.1 for the correction", "known_error": "This sort of defect wasn't checked systematically, but donors' levels deeper than 0.1 eV were 0.3 eV from measured ones on average, and anion vacancies' 0.5 eV; any level at which the 4f shell of Sm gains or loses an electron is missing, and so is any charge that needs one."}, "notes": ["Charges from +1 to −1 were calculated, in a supercell of 60 atoms whose images lie 10.9 Å apart. There, at one mean-value k-point, away from Γ, VASP relaxed nine defect structures with PBEsol, and then, with r²SCAN, the best at each charge that the defect held. A relaxation stops, often at its first step in the second functional, once it is predicted to gain under 4 meV more in the first or 8 meV in the second, and that gain is counted. One that runs out of steps may have up to 50 meV left. The size correction (after Kumagai and Oba) uses a static permittivity of 7.6 to 9.2 by axis.", "In such a compound of W, HSE06's gap may be too wide as well as too narrow, and the levels' depths err with it.", "The remaining notes are on the crystal's structure and ground state.", "In a wide-gap oxide of Ti, V, Nb, Ta, Mo or W, the gap in r²SCAN is typically 0 to 15% below the measured edge of absorption, by our tests."], "caution": "Some of these results are doubtful; see the notes after them.", "values": {"host_band_gap_eV": 6.32, "stable_charges": [1, 0], "further_charges_may_be_stable": true, "transition_levels": [{"charges": "+1/0", "above_valence_band_eV": 5.39, "below_conduction_band_eV": 0.93}]}, "structure": {"origin_choice": 2, "cell": {"a": 5.643, "c": 12.684}, "sites": [["Ba", "4a", 0, 0.25, 0.125], ["W", "4b", 0, 0.25, 0.625], ["O", "16f", 0.125, 0.0196, 0.7036]], "relaxed_in": "r²SCAN", "starting_structure": "a calculated one from the Materials Project"}, "ground_state": {"method": "r²SCAN", "program": "our DFT code", "energy_above_hull_meV_per_atom": 0, "magnetic_order": "none"}, "notes_on_the_results": {"notes": ["VASP then ran HSE06 on two of the defect's structures and on the perfect cell, with the atoms held. Those are the states that were stable in r²SCAN or might become so, and the hybrid hasn't tested any other charge. The valence-band top is the perfect cell's highest level, moved by r²SCAN's step from its k-point to the true top, and the gap of 6.3 eV is HSE06's by our DFT code. These values leave out spin–orbit coupling, which narrows the ground state's gap by 0.05 eV.", "As the Fermi level rises through the gap, the defect's charge goes from +1 to 0. (+1/0) lies 5.39 eV above the valence-band top and 0.93 eV below the conduction-band bottom. No negative state was found to be stable in the gap (but no starting structure put a second electron into the first one's distortion).", "Counting from the valence-band top, the study from r²SCAN's energies, in the same gap, has (+1/0) at 4.86 eV. That study's energy at a charge of 0 isn't plain r²SCAN's, whose self-interaction tends to spread a carrier. The trapped electron's energy is taken from its orbital, as calculated in the same structure without that carrier.", "At a charge of +1, it has 8 O at 2.47 to 2.51 Å, where Ba had 8 O at 2.75 to 2.79 Å. At a charge of 0, with one unpaired electron and 81% of the atoms' spin on one W, it has 8 O at 2.30 to 2.62 Å, where Ba had 8 O at 2.75 to 2.79 Å.", "With self-interaction taken out, the study in r²SCAN traps an electron 1.46 eV from the conduction-band bottom, at a charge of 0. Methods can differ by half an eV or more on such a carrier, even on one structure.", "The 4f electrons of Sm are held in the core, so any band edge, level or trapping that they would bring is left out. At a charge of −1 the extra electrons spread widely from each of the search's usual starting structures that settled in PBEsol, whose conduction band lies too low. A DX centre isn't ruled out.", "Places off the site weren't searched at a charge of +1, and so small an ion may lie lower at one. Only the nearest neighbours are listed, so longer bonds may be left out."]}, "run_times": {"this_property": ["Our DFT code, r²SCAN single point (12 atoms, 4×4×4 k-mesh): 6 s on 4 vCPUs (AMD EPYC).", "Our DFT code, HSE06 single point with band energies (12 atoms, 32 k-points, bands at 3 k-points): 44 s on 16 vCPUs (AMD EPYC).", "Our DFT code, r²SCAN single point with band energies (12 atoms, 5×5×5 k-mesh, bands at 4 k-points): 7 s on 4 vCPUs (AMD EPYC).", "Our DFT code, r²SCAN DFPT Γ-point phonons, permittivity and Born charges with their ground state (12 atoms, 4×4×4 k-mesh, further k-points of its own for the field's response): 21 s on 16 vCPUs (AMD EPYC).", "pydefect, finite-size charge corrections, 17 runs: 2 to 3 s each on 4 vCPUs (AMD EPYC), summing to 44 s.", "Its runs, timed or not, include those on the perfect crystal, and the semilocal search for the defect's structures."]}}